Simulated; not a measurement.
{"formula": "CuIr5S8", "space_group": "F-43m", "property": "plasma frequency and Fermi velocity", "method": {"name": "r²SCAN", "program": "The DFT code and BoltzTraP2 26.3.1", "known_error": "In our tests on 28 metals, its plasma frequencies missed the measured ones by 13% in the median and were mostly too high, most of all in the magnets Fe and FeSn, at 1.7 and 2.6 times the measured."}, "notes": ["BoltzTraP2 interpolated the bands from 220 irreducible k-points. The sums over the Fermi surface are at 300 K, without spin–orbit coupling. The plasma frequency is Drude's, unscreened. All electrons are taken to have one mean free path λ, which isn't calculated. Correlations that make electrons heavier are left out.", "These are the figures of the magnetic order that is given, and can change much with that order.", "The remaining notes are on the crystal's structure and ground state.", "The magnetic orders were compared without spin–orbit coupling, which is strong on Ir, and can change which is lowest.", "r²SCAN can give a metal moments that are too large, or that the real one lacks, and can choose the wrong order."], "caution": "The crystal's structure or ground state is in some doubt; see the notes after the results.", "values": {"plasma_frequency_eV": 1.24, "rms_fermi_velocity_1e5_m_per_s": 1.62, "resistivity_times_mean_free_path_1e-16_ohm_m2": 57.2, "spin_polarisation_of_current_percent": 100}, "structure": {"cell": {"a": 9.861}, "sites": [["Cu", "4a", 0, 0, 0], ["Ir", "4c", 0.25, 0.25, 0.25], ["Ir", "16e", 0.6262, 0.6262, 0.6262], ["S", "16e", 0.3852, 0.3852, 0.3852], ["S", "16e", 0.8653, 0.8653, 0.8653]], "relaxed_in": "r²SCAN", "starting_structure": "a calculated one from the Alexandria database"}, "ground_state": {"method": "r²SCAN", "program": "dft", "energy_above_hull_meV_per_atom": 77, "magnetic_order": "ferromagnetic"}, "notes_on_the_results": {"notes": ["The mean plasma frequency is 1.24 eV for the majority spin and 0.04 eV for the minority spin, which add in squares. In these sums the two spins have 0.38 and 0.00 states per eV and atom. With one relaxation time, the current's spin polarisation is 100%, in favour of the majority spin.", "The remaining notes are on the crystal's structure and ground state.", "The Ir ions lie on a symmetry axis and, by a rough count from the net moment, may have their d level partly filled. Uniform strains that split it led to no clearly lower state, but no run started from a Jahn–Teller distortion that alternates from ion to ion. So r²SCAN could have missed a gap that needs such a distortion, or an order of the orbitals or charges."]}, "run_times": {"this_property": ["r²SCAN single point with band energies, 7 runs (14 atoms, 8×8×8 k-mesh, spin-polarised): from 11 s (bands at 45 k-points) to 1.9 min (bands at 220 k-points) on 16 vCPUs, summing to 6.6 min.", "BoltzTraP2, band interpolation and Boltzmann transport, 4 runs (14 atoms): from 3 s (9 bands, 20 irreducible k-points) to 5 s (10 bands, 220 irreducible k-points) on 4 vCPUs (Intel Xeon), summing to 16 s.", "Together these used 1.8 vCPU-hours."]}}